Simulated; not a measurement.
{"formula": "RbNbOI4", "space_group": "C2", "property": "Bader charges", "method": {"name": "r²SCAN+rVV10, with Bader's analysis of the density", "program": "our DFT code", "known_error": "In our tests on over 100 crystals, our DFT code's and VASP's mean charges of an element differed by 0.01 e in the median, and by about 0.3 e at most, in perchlorates, where our DFT code's match a calculation with all the electrons."}, "notes": ["A Bader charge is not an oxidation state: in a salt it's usually smaller, and in an alloy it also counts how the atoms share the space.", "Our own script averages the atoms' charges, and gives any maximum of the density on a bond between two like atoms of a non-metal or metalloid to those atoms.", "The values leave out spin–orbit coupling.", "The remaining notes are on the crystal's structure and ground state.", "With spin–orbit coupling a gap in r²SCAN+rVV10 is usually too narrow, so it needn't be nearer the real one than the gap without."], "caution": "The crystal's structure or ground state is in some doubt; see the notes after the results.", "values": {"mean_charges_e": {"Rb": 0.81, "Nb": 2.18, "O": -1.03, "I": -0.49}, "mean_basin_volumes_Å3": {"Rb": 27.4, "Nb": 12.8, "O": 15.7, "I": 45.5}}, "structure": {"cell": {"a": 14.423, "b": 4.119, "c": 8.389, "beta": 107.33}, "sites": [["Rb", "2a", 0, 0, 0], ["Nb", "2b", 0, 0.5763, 0.5], ["O", "2b", 0, 0.0018, 0.5], ["I", "4c", 0.1417, 0.4965, 0.3405], ["I", "4c", 0.1464, 0.4985, 0.8036]], "relaxed_in": "r²SCAN+rVV10", "starting_structure": "a calculated one, made by putting other elements into a structure from the Materials Project or the Crystallography Open Database and relaxing it with the learned potential PET-OMat"}, "ground_state": {"method": "r²SCAN+rVV10", "program": "our DFT code", "energy_above_hull_meV_per_atom": 11, "magnetic_order": "none"}, "notes_on_the_results": {"notes": ["The remaining notes are on the crystal's structure and ground state.", "At its size, the gap in r²SCAN+rVV10 is typically 20 to 40% too narrow, by our tests, and can be under half the real one."]}, "run_times": {"this_property": ["Our DFT code, r²SCAN+rVV10 single point with Bader charges (7 atoms, 200 k-points): 57 s on 4 vCPUs (Intel Xeon)."]}}